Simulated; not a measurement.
{"formula": "Cu3MgO4", "space_group": "Pmm2", "property": "magnetic ground state among collinear orders", "method": {"name": "r²SCAN", "program": "dft", "known_error": "On insulators without a U in our tests, it told rightly whether a magnet has a net moment or is an antiferromagnet in 124 of 135, missed measured ordered moments by 0.4 μB on average, and gave an order to 9 of 22 that really have none. Its competing phases and elements may have used one too. Put on one zero, their energies agreed within 0.13 meV per atom in nine of ten, but about one magnetic run in fifty ended in another state."}, "notes": ["The moments are spins alone, and a site's is that within a sphere whose radius is about 0.4 of its atom's shortest bond.", "A label such as Cu1 counts that element's sites, in the structure's order."], "caution": "Some of these results are doubtful; see the notes after them.", "values": {"magnetic_order": "antiferromagnetic", "kind_of_order_is_decided_in_this_method": true, "net_moment_μB_per_formula_unit": 0.0, "site_moments_μB": {"Cu1": [0.58, -0.58], "Cu2": [0.54, -0.54], "Cu3": [0.57, -0.57], "Cu4": [0.57, -0.57], "Cu5": [0.57, -0.57], "O1": [0.15, -0.15], "O2": [0.14, -0.14], "O4": [0.14, -0.14], "O5": [0.06, -0.06], "O6": [0.06, -0.06], "O7": [0.05, -0.05]}, "list_of_orders": [{"order": "the ground state's order (spins opposed in half of the Cu3–Cu5 pairs at 2.79 Å, none of the Cu4–Cu4 pairs at 3.09 Å, none of the Cu2–Cu3 pairs at 3.10 Å, none of the Cu5–Cu5 pairs at 3.12 Å, all of the Cu1–Cu1 pairs at 3.98 Å, all of the Cu2–Cu2 pairs at 3.98 Å and all of the Cu3–Cu3 pairs at 3.98 Å)", "energy_meV_per_magnetic_atom": -78}, {"order": "spins opposed in half of the Cu3–Cu5 pairs at 2.79 Å, none of the Cu4–Cu4 pairs at 3.09 Å, all of the Cu2–Cu3 pairs at 3.10 Å, all of the Cu5–Cu5 pairs at 3.12 Å, all of the Cu1–Cu1 pairs at 3.98 Å, all of the Cu2–Cu2 pairs at 3.98 Å and all of the Cu3–Cu3 pairs at 3.98 Å", "energy_meV_per_magnetic_atom": -74}, {"order": "spins opposed in half of the Cu3–Cu5 pairs at 2.79 Å, all of the Cu4–Cu4 pairs at 3.09 Å, all of the Cu2–Cu3 pairs at 3.10 Å, none of the Cu5–Cu5 pairs at 3.12 Å, all of the Cu1–Cu1 pairs at 3.98 Å, all of the Cu2–Cu2 pairs at 3.98 Å and all of the Cu3–Cu3 pairs at 3.98 Å", "energy_meV_per_magnetic_atom": -74}, {"order": "parallel spins (0.6 μB on only 7/9 of the Cu)", "energy_meV_per_magnetic_atom": 0}]}, "structure": {"cell": {"a": 3.965, "b": 18.828, "c": 3.207}, "sites": [["Cu", "1a", 0, 0, 0], ["Cu", "2g", 0, 0.1687, 0.2012], ["Cu", "2g", 0, 0.3317, 0.202], ["Cu", "2h", 0.5, 0.0825, 0.5499], ["Cu", "2h", 0.5, 0.4184, 0.5324], ["Mg", "1b", 0, 0.5, 0.9875], ["Mg", "2h", 0.5, 0.2504, 0.7472], ["O", "1c", 0.5, 0, 0.9068], ["O", "1d", 0.5, 0.5, 0.8886], ["O", "2g", 0, 0.0791, 0.4934], ["O", "2g", 0, 0.2504, 0.8449], ["O", "2g", 0, 0.4236, 0.4761], ["O", "2h", 0.5, 0.1732, 0.2627], ["O", "2h", 0.5, 0.3266, 0.2584]], "relaxed_in": "r²SCAN", "starting_structure": "a calculated one from the Alexandria database"}, "ground_state": {"method": "r²SCAN", "program": "dft", "energy_above_hull_meV_per_atom": 56}, "notes_on_the_results": {"notes": ["By their coarse meshes of k-points, the list's energies can be several meV off.", "Spins are opposed in half of the Cu3–Cu5 pairs at 2.78 Å and in half of the Cu2–Cu4 pairs at 2.80 Å. The pairs that O bridges at over 140° are Cu–O–Cu at 3.96 Å (163 to 169°) and 4.08 Å (162°), all opposed.", "This is the lowest state found from 53 collinear starts. The list's distances and energies, per Cu, are from rougher runs with fewer k-points, on the structure relaxed from parallel spins. With the two compared states relaxed and with the full k-points, this state lies 91 meV per Cu below parallel spins. The list leaves out further states, from −74 up.", "In its magnetic order, a distortion shifts atoms by up to 0.01 Å, which is averaged out in the structure that is given.", "Without a U, the gap in r²SCAN of a compound with moments on an open d shell can be several times too narrow."]}}